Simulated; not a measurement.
{"formula": "Ag5Cl2F5", "space_group": "P-1", "property": "plasma frequency and Fermi velocity", "method": {"name": "r²SCAN", "program": "The DFT code and BoltzTraP2 26.3.1", "known_error": "In our tests on 28 metals, its plasma frequencies missed the measured ones by 13% in the median and were mostly too high, most of all in the magnets Fe and FeSn, at 1.7 and 2.6 times the measured."}, "notes": ["BoltzTraP2 interpolated the bands from 4324 irreducible k-points. The sums over the Fermi surface are at 300 K, without spin–orbit coupling. The plasma frequency is Drude's, unscreened. All electrons are taken to have one mean free path λ, which isn't calculated. Correlations that make electrons heavier are left out.", "These are the figures of the magnetic order that is given, and can change much with that order.", "The remaining notes are on the crystal's structure and ground state.", "Without a U, r²SCAN can turn an insulating oxide or halide with moments into a metal.", "r²SCAN can give a metal moments that are too large, or that the real one lacks, and can choose the wrong order."], "caution": "Some of these results are doubtful; see the notes after them.", "values": {"plasma_frequency_eV": 0.43, "rms_fermi_velocity_1e5_m_per_s": 0.98, "resistivity_times_mean_free_path_1e-16_ohm_m2": 298, "lowest_plasma_frequency_eV": 0.22, "highest_plasma_frequency_eV": 0.6, "resistivity_times_mean_free_path_along_best_axis_1e-16_ohm_m2": 169, "resistivity_times_mean_free_path_along_worst_axis_1e-16_ohm_m2": 793, "spin_polarisation_of_current_percent": 21}, "structure": {"cell": {"a": 3.543, "b": 5.727, "c": 10.461, "alpha": 75.36, "beta": 76.53, "gamma": 81.63}, "sites": [["Ag", "1a", 0, 0, 0], ["Ag", "2i", 0.1571, 0.4524, 0.1808], ["Ag", "2i", 0.3074, 0.2324, 0.5654], ["Cl", "2i", 0.2642, 0.9145, 0.7774], ["F", "1b", 0, 0, 0.5], ["F", "2i", 0.3436, 0.3086, 0.9417], ["F", "2i", 0.3555, 0.5257, 0.3746]], "relaxed_in": "r²SCAN", "starting_structure": "a calculated one from the Alexandria database"}, "ground_state": {"method": "r²SCAN", "program": "dft", "energy_above_hull_meV_per_atom": 15, "magnetic_order": "ferrimagnetic", "kind_of_order_is_decided_in_this_method": false}, "notes_on_the_results": {"notes": ["The plasma frequency is 0.60 eV at 9° from [111], 0.36 at 24° from [11−1] and 0.22 at 17° from [1−10], with a root mean square of 0.43.", "The resistivity times λ is 169 × 10⁻¹⁶ Ω m² at 8° from [111], 346 at 25° from [11−1] and 793 at 16° from [1−10], with a harmonic mean of 298.", "The mean plasma frequency is 0.27 eV for the spin of the positive moments and 0.33 eV for the spin of the negative moments, which add in squares. In these sums the two spins have 0.07 and 0.05 states per eV and atom, with root-mean-square velocities of 0.79 and 1.22 × 10⁵ m/s. With one relaxation time, the current's spin polarisation is 21%, in favour of the spin of the negative moments.", "In this method it has few carriers, whose number rests on a slight overlap of the bands, so these figures are only rough."]}, "run_times": {"this_property": ["r²SCAN single point with band energies, 19 runs (12 atoms, 560 k-points, spin-polarised): from 59 s to 2.1 min (both of those: bands at 481 k-points) on 16 vCPUs (Intel Xeon), summing to 29 min.", "BoltzTraP2, band interpolation and Boltzmann transport, 3 runs (12 atoms): from 3 s (7 bands, 210 irreducible k-points) to 11 s (8 bands, 1,561 irreducible k-points) on 4 vCPUs (AMD EPYC), summing to 17 s.", "BoltzTraP2, band interpolation and Boltzmann transport (12 atoms, 8 bands, 4,324 irreducible k-points): 39 s on 32 vCPUs (AMD EPYC).", "Together these used 8.0 vCPU-hours."]}}